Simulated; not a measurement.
{"formula": "K5US5", "space_group": "C2/m", "property": "altermagnetism and spin splitting", "method": {"name": "r²SCAN+rVV10", "program": "dft", "known_error": "Its classing of a given order agreed with a second analysis for all 137 antiferromagnets in our tests, so it is as sure as the calculated order and structure."}, "notes": ["The values leave out spin–orbit coupling.", "The remaining notes are on the crystal's structure and ground state.", "A partly filled 5f shell has several states in r²SCAN, and a calculation can end in one that is up to 0.1 eV per atom above the lowest, with another gap and another ranking of the magnetic orders.", "The moments on uranium are the spins alone, without the orbital moment, which opposes the spin and is usually as large or larger. The real moments on uranium, and their order, may be quite different, or they may vanish.", "r²SCAN puts the filled 5f levels of uranium too high and the empty ones too low, so the real gap may be much wider than r²SCAN's.", "With spin–orbit coupling a gap in r²SCAN+rVV10 is usually too narrow, so it needn't be nearer the real one than the gap without.", "r²SCAN+rVV10 can choose the wrong magnetic order, or give one to a crystal that really has none."], "structure": {"cell": {"a": 14.337, "b": 5.857, "c": 8.496, "beta": 109.28}, "sites": [["K", "2a", 0, 0, 0], ["K", "4i", 0.3031, 0, 0.1849], ["K", "4i", 0.3251, 0, 0.6546], ["U", "2c", 0, 0, 0.5], ["S", "2d", 0, 0.5, 0.5], ["S", "4i", 0.1324, 0, 0.3549], ["S", "4i", 0.14, 0, 0.7921]], "relaxed_in": "r²SCAN+rVV10", "starting_structure": "a calculated one from the Alexandria database"}, "values": {"is_altermagnet": false, "largest_spin_moment_within_a_sphere_μB": 1.22}, "ground_state": {"method": "r²SCAN+rVV10", "program": "dft", "energy_above_hull_meV_per_atom": 42, "magnetic_order": "antiferromagnetic"}, "notes_on_the_results": {"notes": ["In the calculated order, spins are opposed in all of the U–U pairs at 5.86 Å and in half at 7.74 Å. The real crystal's pattern can be another.", "It isn't an altermagnet, since a translation takes one spin's atoms to the other's, which makes the two spins' bands the same at every k-point. None of the orders that were searched is one."]}}